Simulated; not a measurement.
{"formula": "C4H14Ga2N2Se5", "space_group": "C2/c", "property": "effective masses", "method": {"name": "r²SCAN+rVV10 without spin–orbit coupling or phonons, as the bare bands' conductivity masses, averaged over each edge's carriers at 300 K", "program": "The DFT code and BoltzTraP2 26.3.1", "known_error": "We have no test on bands as narrow as its holes', whose masses depend strongly on the functional, and whose real carriers often hop as small polarons, while in our tests the electrons' masses of 12 semiconductors were 8% off HSE06's."}, "notes": ["A carrier's mass is the harmonic mean over directions.", "The distance to the next band is the least at one k-point, among the states within 0.1 eV of the edge.", "Values are capped at 50 mₑ. A heavier mass is only rough, and the interpolation's noise can make it far too light.", "Coordinates of k are in the reciprocal axes of the conventional cell.", "The remaining notes are on the crystal's structure and ground state.", "The gap in r²SCAN+rVV10 is typically 20 to 30% too narrow, by our tests."], "structure": {"cell": {"a": 11.585, "b": 11.699, "c": 10.92, "beta": 109.26}, "sites": [["N", "8f", 0.2147, 0.0607, 0.1219], ["H", "8f", 0.0682, 0.0826, 0.9508], ["H", "8f", 0.131, 0.2602, 0.8837], ["H", "8f", 0.1414, 0.2755, 0.047], ["H", "8f", 0.1711, 0.0995, 0.1799], ["H", "8f", 0.2116, 0.0587, 0.9295], ["H", "8f", 0.1924, 0.4284, 0.8401], ["H", "8f", 0.1995, 0.0274, 0.6235], ["Ga", "8f", 0.1222, 0.2715, 0.4009], ["C", "8f", 0.1651, 0.1048, 0.9867], ["C", "8f", 0.183, 0.2328, 0.9824], ["Se", "4e", 0, 0.1335, 0.25], ["Se", "8f", 0.0125, 0.4521, 0.3628], ["Se", "8f", 0.1777, 0.2207, 0.6265]], "relaxed_in": "r²SCAN+rVV10", "starting_structure": "a measured one from the Crystallography Open Database"}, "values": {"electron_mass_mₑ": 0.69, "electron_masses_by_direction_mₑ": {"along c": 0.23, "normal to the bc plane": 38, "along b": "over 50"}, "electron_density_of_states_mass_mₑ": 4.3, "effective_density_of_conduction_states_at_300_K_per_cm3": 2.2e+20, "conduction_bottom_at": "Γ", "distance_to_the_next_conduction_band_eV": 0.97, "hole_mass_mₑ": 3.9, "hole_masses_by_direction_mₑ": {"at 9° from c": 2.1, "at 9° from the normal to the bc plane": 5.7, "along b": 8.1}, "hole_density_of_states_mass_mₑ": 5.1, "effective_density_of_valence_states_at_300_K_per_cm3": 2.9e+20, "valence_top_at": "near k = (0.44, 0, 0.16)", "distance_to_the_next_valence_band_eV": 0.04}, "ground_state": {"method": "r²SCAN+rVV10", "program": "dft", "energy_above_hull_meV_per_atom": 8, "magnetic_order": "none"}, "notes_on_the_results": {"notes": ["Electrons, whose edge lies at Γ: 0.23 mₑ along c, 38.1 normal to the bc plane and 53 along b, with a harmonic mean of 0.69. Their density-of-states mass, with all bands and valleys, is 4.30 mₑ. At the edge's own wavevector, the next band lies 1.11 eV higher. Among the states within 0.1 eV of the edge, that vertical distance falls to about 0.97 eV."]}, "run_times": {"this_property": ["r²SCAN+rVV10 single point with band energies, 7 runs (54 atoms, 18 k-points): from 11 s (bands at 2 k-points) to 72 s (bands at 320 k-points) on 16 vCPUs (AMD EPYC), summing to 5.6 min.", "BoltzTraP2, band interpolation and Boltzmann transport (54 atoms, 5 bands, 747 irreducible k-points): 23 s on 4 vCPUs (AMD EPYC).", "Together these used 91 vCPU-minutes."]}}